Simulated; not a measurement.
{"material": "amorphous SiO₂/largely crystalline HfO₂ with an oxide layer of 50% Ce and 50% Y", "family": "dipole layers between amorphous silica and largely crystalline hafnia", "design": {"dopant": "Y", "codopant": "Ce", "share": 50}, "added_cations_1e14_per_cm2": {"Ce": 3.63, "Y": 3.63}, "method": "Learned potentials made this structure. NEP89 quenched the two films, and PET-MAD relaxed them, and then, with every mass set to 25 u, melted the middle of the stack at 5000 K, held it at 3200 K for 4.5 ps, cooled it to 1400 K in 9 ps and then to 100 K, and relaxed it. r²SCAN at 500 eV (PAW, Γ point, dipole correction) then relaxed it for up to 12 steps, towards 0.12 eV/Å. Atoms tagged 0 stayed where the potentials put them, and those tagged 2 moved as one body. The undoped stacks' and crystalline oxides' values were calculated beforehand in the DFT code, with the same PAW files. A threshold shift is the vacuum step of a blank, which is the same stack with a layer of HfO₂, less this stack's.", "check_against_measurements": "This method missed its check: for six elements, differences between mean shifts were 0.32 V off, where 0.25 was allowed and predicting no change gives 0.44. That supports a large change's direction, and not its size. The other quantities are unchecked. No measured shift was compared for Ce. Measured with Y alone, in other stacks: −0.14 V for 0.1 nm of its oxide, and −0.22 V for 0.7 nm (Zheng et al., IEEE Transactions on Electron Devices, 2022).", "limits": "There is no silicon channel, gate metal or fixed charge, and the layer was put at the interface by hand. The potentials have no explicit long-range electrostatics. PET-MAD's energies favour large dipoles more than r²SCAN's do, so it probably exaggerates differences between layers. The slab's free faces can set its gap. The melt's height is fixed by an assumed volume for each oxide, which the added thickness mostly repeats.", "note": "This is one small glass. Its step scatters from glass to glass by 0.6 to 1.2 V, depending on the layer, so only the mean of many is a prediction. A state's shares are as the DFT code divides it among the atoms, and another division would give other shares.", "zero_of_the_shifts": "The blank only adds HfO₂ to HfO₂, which should shift nothing, yet its vacuum step lies 0.26 ± 0.05 V from that of the stack with no layer, for an unknown cause. So the zero of these shifts is unsure by about that much, and those from the blank were mostly more negative than the measured ones.", "threshold_shift_of_all_cells_V": {"mean": -0.413, "standard_error": 0.062, "cells": 125, "mean_from_the_stack_with_no_layer": -0.145}, "r2SCAN": {"vacuum_step_hafnia_less_silica_eV": -1.512, "slab_gap_eV": 1.697, "highest_filled_state_shares": {"O": 0.92, "Si": 0.0, "Hf": 0.02, "Y": 0.03, "Ce": 0.03}, "lowest_empty_state_shares": {"O": 0.04, "Si": 0.0, "Hf": 0.0, "Y": 0.0, "Ce": 0.96}, "threshold_shift_V": 0.738, "largest_force_left_eV_per_angstrom": 0.114, "dopants": {"Ce": {"effective_coordination_number": 4.65, "oxygen_bond_angstrom": 2.188, "share_of_its_oxygens_on_Si": 0.6, "share_of_its_oxygens_on_Hf": 0.35}, "Y": {"effective_coordination_number": 6.16, "oxygen_bond_angstrom": 2.299, "share_of_its_oxygens_on_Si": 0.27, "share_of_its_oxygens_on_Hf": 0.73}}, "Si_O_Si_bridges": 40, "oxygens_on_one_Si": 16, "O_O_bonds": 0}, "structure_from_the_learned_potentials": {"cell_angstrom": [10.5, 10.5, 29.0], "elements": "O O O O O O Si O O O O Si O Si O O O O O O Si Si O O O Si O O Si Si O O Si O O O Si Si O O O Si O Si O Si O O O O O Si Si Si O O Si Si O Si O Si O Si O O O Si O O O Si O O O Hf O O O Hf Hf Hf O O O Hf Hf O O O O O O O O O O O Hf O O Hf O Hf O Hf O O Hf Hf O O Hf O O Hf Hf Hf O O O O O Hf Hf Hf O O O O O O Hf O O O Hf Hf O O Hf Hf O O O O O Y O O O O O Y O Ce O Ce O O O Y Ce Y O Ce", "tags": "1000110101101101010001000110101111010011010010111001100011011011001000101211222212112122121222211111122121122121211221122221211112122112111222121111111111111111111111", "positions_angstrom": [[9.841, 5.192, 12.503], [0.661, 9.747, 7.991], [6.392, 0.08, 5.726], [7.056, 6.276, 7.616], [5.221, 1.347, 12.698], [6.689, 4.449, 9.651], [3.548, 4.322, 8.238], [2.492, 1.09, 11.803], [1.014, 5.761, 5.368], [1.596, 9.47, 10.533], [8.407, 7.726, 12.12], [2.032, 4.522, 5.667], [6.048, 8.248, 10.381], [6.774, 9.538, 9.725], [0.21, 8.219, 5.873], [8.901, 2.202, 9.336], [8.786, 9.761, 6.716], [3.487, 5.465, 9.362], [6.623, 9.384, 8.14], [3.448, 2.837, 8.885], [7.683, 5.137, 8.547], [8.554, 9.34, 11.822], [4.848, 4.446, 7.268], [6.923, 8.059, 5.791], [3.56, 4.6, 5.015], [10.435, 5.612, 9.191], [5.052, 4.211, 11.791], [0.083, 6.417, 7.779], [1.484, 10.431, 9.221], [8.781, 2.547, 7.74], [8.349, 9.499, 10.209], [2.244, 4.223, 11.287], [2.279, 7.452, 16.862], [0.94, 7.144, 16.087], [0.452, 0.403, 5.613], [10.331, 2.747, 11.67], [10.4, 6.648, 6.169], [6.131, 1.59, 6.293], [0.266, 4.007, 9.33], [1.33, 3.786, 13.784], [1.228, 3.154, 5.218], [10.332, 3.718, 13.028], [7.602, 1.926, 6.853], [0.953, 1.858, 6.179], [1.032, 6.304, 10.158], [5.069, 4.354, 5.662], [8.85, 5.796, 9.532], [6.172, 0.472, 10.258], [7.16, 2.611, 11.553], [2.431, 1.623, 6.788], [10.278, 2.245, 7.233], [10.359, 2.59, 10.041], [6.504, 1.101, 11.74], [3.51, 1.493, 7.981], [5.62, 2.829, 5.342], [5.017, 1.381, 7.447], [8.57, 6.204, 12.739], [6.575, 4.12, 11.274], [8.871, 6.285, 5.683], [2.464, 5.686, 10.641], [0.833, 1.362, 9.628], [7.275, 6.494, 6.024], [7.27, 5.385, 12.116], [2.496, 9.947, 11.805], [2.263, 4.556, 7.279], [8.531, 4.134, 7.608], [9.306, 1.16, 18.21], [10.399, 9.663, 6.545], [6.222, 5.468, 5.269], [3.064, 0.186, 8.79], [3.181, 6.686, 11.672], [7.186, 9.444, 6.605], [4.365, 9.9, 16.103], [4.025, 10.242, 23.973], [5.589, 6.625, 18.289], [9.327, 8.053, 19.769], [9.261, 2.595, 21.971], [7.521, 7.801, 23.927], [7.527, 10.244, 23.975], [5.772, 3.842, 23.555], [5.77, 2.403, 19.76], [7.524, 1.184, 22.45], [9.269, 9.012, 17.899], [8.427, 3.716, 18.485], [4.022, 2.549, 23.922], [9.312, 2.356, 19.81], [4.027, 6.429, 22.449], [9.274, 0.065, 22.161], [0.602, 6.59, 20.346], [4.021, 4.992, 23.981], [0.609, 9.081, 19.716], [2.267, 2.588, 21.97], [0.527, 4.988, 23.985], [9.269, 7.842, 21.97], [5.776, 0.066, 22.158], [7.461, 6.548, 20.227], [0.522, 4.173, 16.93], [3.059, 1.881, 14.534], [2.148, 2.405, 19.844], [7.584, 9.097, 19.864], [0.647, 1.654, 16.058], [5.777, 9.094, 23.547], [5.77, 2.592, 21.967], [3.993, 5.256, 18.075], [7.522, 4.993, 23.985], [7.397, 5.481, 18.466], [5.664, 4.159, 18.82], [0.517, 2.546, 23.926], [9.271, 3.843, 23.56], [5.777, 8.038, 19.8], [5.776, 5.313, 22.165], [2.674, 4.191, 19.154], [7.524, 6.432, 22.455], [3.991, 6.686, 20.323], [5.728, 1.136, 18.257], [2.278, 9.091, 23.548], [0.528, 6.426, 22.452], [1.952, 3.201, 15.666], [7.424, 6.177, 16.634], [2.283, 7.838, 21.963], [7.517, 2.55, 23.928], [4.031, 7.799, 23.921], [9.275, 5.316, 22.173], [2.309, 7.976, 19.897], [4.024, 1.18, 22.448], [0.579, 5.198, 18.666], [7.571, 8.959, 16.007], [7.502, 1.606, 20.351], [0.511, 1.269, 20.332], [0.532, 7.797, 23.919], [4.01, 9.394, 11.875], [2.276, 5.31, 22.162], [9.275, 9.095, 23.553], [0.336, 3.703, 19.888], [7.688, 1.171, 16.196], [0.525, 10.238, 23.978], [7.585, 10.307, 17.573], [4.124, 10.383, 17.985], [4.008, 1.661, 20.342], [2.272, 0.062, 22.159], [0.523, 1.178, 22.452], [2.273, 3.842, 23.555], [3.976, 9.228, 19.739], [5.777, 7.841, 21.963], [2.178, 6.53, 18.294], [2.372, 8.903, 17.628], [5.258, 8.184, 13.974], [0.579, 10.397, 17.701], [5.856, 9.118, 18.0], [2.056, 9.684, 13.381], [10.443, 9.646, 15.56], [3.695, 6.846, 16.409], [2.465, 1.153, 18.241], [4.236, 10.341, 14.031], [8.567, 6.479, 14.316], [9.223, 7.563, 16.044], [9.906, 9.901, 12.465], [0.321, 0.434, 14.067], [9.401, 6.393, 18.398], [3.49, 4.116, 16.553], [7.388, 10.378, 12.441], [9.107, 2.706, 16.368], [5.112, 7.423, 12.053], [5.712, 7.809, 16.15], [9.463, 2.929, 14.147], [3.379, 2.904, 12.455]]}, "structure_after_r2SCAN": {"cell_angstrom": [10.5, 10.5, 29.0], "elements": "O O O O O O Si O O O O Si O Si O O O O O O Si Si O O O Si O O Si Si O O Si O O O Si Si O O O Si O Si O Si O O O O O Si Si Si O O Si Si O Si O Si O Si O O O Si O O O Si O O O Hf O O O Hf Hf Hf O O O Hf Hf O O O O O O O O O O O Hf O O Hf O Hf O Hf O O Hf Hf O O Hf O O Hf Hf Hf O O O O O Hf Hf Hf O O O O O O Hf O O O Hf Hf O O Hf Hf O O O O O Y O O O O O Y O Ce O Ce O O O Y Ce Y O Ce", "tags": "1000110101101101010001000110101111010011010010111001100011011011001000101211222212112122121222211111122121122121211221122221211112122112111222121111111111111111111111", "positions_angstrom": [[9.815, 5.149, 12.404], [0.661, 9.747, 7.991], [6.392, 0.08, 5.726], [7.056, 6.276, 7.616], [5.213, 1.297, 12.696], [6.666, 4.41, 9.604], [3.548, 4.322, 8.238], [2.541, 0.972, 11.747], [1.014, 5.761, 5.368], [1.59, 9.396, 10.468], [8.421, 7.687, 12.102], [2.032, 4.522, 5.667], [6.062, 8.19, 10.355], [6.76, 9.501, 9.719], [0.21, 8.219, 5.873], [8.891, 2.176, 9.328], [8.786, 9.761, 6.716], [3.478, 5.45, 9.385], [6.623, 9.384, 8.14], [3.448, 2.837, 8.885], [7.683, 5.137, 8.547], [8.55, 9.298, 11.784], [4.848, 4.446, 7.268], [6.923, 8.059, 5.791], [3.56, 4.6, 5.015], [10.42, 5.596, 9.178], [5.008, 4.15, 11.735], [0.083, 6.417, 7.779], [1.489, 10.418, 9.204], [8.781, 2.547, 7.74], [8.337, 9.463, 10.181], [2.208, 4.128, 11.254], [2.034, 7.26, 16.699], [0.722, 6.972, 15.875], [0.452, 0.403, 5.613], [10.315, 2.683, 11.635], [10.4, 6.648, 6.169], [6.131, 1.59, 6.293], [0.245, 3.989, 9.308], [1.248, 3.698, 13.738], [1.228, 3.154, 5.218], [10.264, 3.671, 12.963], [7.602, 1.926, 6.853], [0.953, 1.858, 6.179], [1.014, 6.263, 10.163], [5.069, 4.354, 5.662], [8.84, 5.79, 9.539], [6.151, 0.426, 10.268], [7.138, 2.574, 11.535], [2.431, 1.623, 6.788], [10.278, 2.245, 7.233], [10.353, 2.564, 10.008], [6.501, 1.06, 11.74], [3.51, 1.493, 7.981], [5.62, 2.829, 5.342], [5.017, 1.381, 7.447], [8.53, 6.136, 12.647], [6.531, 4.062, 11.214], [8.871, 6.285, 5.683], [2.424, 5.612, 10.648], [0.843, 1.346, 9.62], [7.275, 6.494, 6.024], [7.225, 5.347, 12.013], [2.512, 9.831, 11.725], [2.263, 4.556, 7.279], [8.531, 4.134, 7.608], [9.008, 0.981, 17.982], [10.399, 9.663, 6.545], [6.222, 5.468, 5.269], [3.064, 0.186, 8.79], [3.11, 6.574, 11.732], [7.186, 9.444, 6.605], [4.138, 9.703, 15.995], [3.742, 9.966, 23.784], [5.362, 6.437, 18.147], [9.042, 7.822, 19.611], [8.979, 2.32, 21.782], [7.239, 7.526, 23.738], [7.245, 9.969, 23.787], [5.49, 3.567, 23.366], [5.489, 2.188, 19.585], [7.241, 0.909, 22.261], [8.942, 8.854, 17.781], [8.206, 3.53, 18.298], [3.74, 2.273, 23.734], [9.033, 2.131, 19.618], [3.745, 6.154, 22.26], [8.992, -0.21, 21.973], [0.327, 6.34, 20.177], [3.739, 4.717, 23.792], [0.341, 8.835, 19.553], [1.985, 2.313, 21.781], [0.245, 4.713, 23.796], [8.987, 7.567, 21.781], [5.494, -0.21, 21.969], [7.225, 6.277, 20.057], [0.306, 3.987, 16.781], [2.843, 1.68, 14.449], [1.874, 2.19, 19.668], [7.312, 8.825, 19.842], [0.429, 1.486, 15.934], [5.494, 8.819, 23.359], [5.488, 2.317, 21.778], [3.747, 5.104, 18.017], [7.24, 4.718, 23.796], [7.151, 5.277, 18.281], [5.423, 3.966, 18.703], [0.235, 2.271, 23.737], [8.989, 3.568, 23.371], [5.542, 7.838, 19.65], [5.493, 5.038, 21.976], [2.393, 3.986, 19.024], [7.242, 6.157, 22.266], [3.689, 6.39, 20.106], [5.472, 0.962, 18.05], [1.996, 8.816, 23.359], [0.246, 6.151, 22.264], [1.776, 3.031, 15.611], [7.189, 6.048, 16.483], [2.001, 7.562, 21.774], [7.234, 2.275, 23.739], [3.749, 7.524, 23.732], [8.993, 5.041, 21.984], [2.039, 7.745, 19.718], [3.742, 0.904, 22.259], [0.306, 4.978, 18.525], [7.318, 8.854, 15.81], [7.22, 1.378, 20.152], [0.23, 1.017, 20.102], [0.25, 7.522, 23.731], [4.023, 9.283, 11.777], [1.993, 5.035, 21.974], [8.993, 8.82, 23.364], [0.065, 3.46, 19.731], [7.387, 1.095, 15.961], [0.243, 9.962, 23.79], [7.298, 10.223, 17.312], [3.868, 10.175, 17.866], [3.739, 1.394, 20.14], [1.99, -0.213, 21.97], [0.241, 0.903, 22.264], [1.991, 3.567, 23.366], [3.715, 8.98, 19.596], [5.494, 7.566, 21.774], [1.879, 6.324, 18.114], [2.118, 8.706, 17.488], [5.179, 8.056, 13.88], [0.306, 10.205, 17.608], [5.641, 8.952, 17.886], [2.06, 9.536, 13.291], [10.268, 9.494, 15.466], [3.471, 6.669, 16.298], [2.216, 0.981, 18.041], [4.229, 10.214, 13.947], [8.426, 6.303, 14.228], [9.01, 7.453, 15.92], [9.925, 9.861, 12.364], [0.373, 0.284, 14.01], [9.154, 6.206, 18.207], [3.306, 3.928, 16.482], [7.404, 10.342, 12.43], [8.883, 2.568, 16.172], [5.081, 7.285, 11.962], [5.499, 7.615, 16.048], [9.325, 2.941, 14.047], [3.334, 2.816, 12.436]]}, "run_times": ["melt and quench of 2 cells with the learned potential PET-MAD, 64 runs (166 atoms): 2,122 to 6,489 s each on 4 vCPUs (AMD EPYC, Intel Xeon).", "r²SCAN relaxation, 128 runs (166 atoms): 437 to 18,633 s each on 16 vCPUs (AMD EPYC, Intel Xeon).", "HSE06 single point, 4 runs (166 atoms): 492 to 839 s each on 16 vCPUs (AMD EPYC)."]}